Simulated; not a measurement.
{"formula": "CuInTiTe3", "space_group": "Cmcm", "property": "magnetic ground state among collinear orders", "method": {"name": "r²SCAN+rVV10", "program": "dft", "known_error": "On metals with no moment on V to Ni or in an f shell in our tests, it told rightly whether a magnet has a net moment or is an antiferromagnet in 4 of 7, gave moments to 7 of 18 that have no magnetic order, and made weak magnets' moments several times too large. Its competing phases and elements may have used any of our builds. Put on one zero, their energies agreed within 0.13 meV per atom in nine of ten, but about one magnetic run in fifty ended in another state."}, "notes": ["The moments are spins alone, and a site's is that within a sphere whose radius is about 0.4 of its atom's shortest bond.", "The values with spin–orbit coupling rest on a further run, with no atom moved and the spins started along c. All the others leave it out."], "caution": "Some of these results are doubtful; see the notes after them.", "values": {"magnetic_order": "antiferromagnetic", "kind_of_order_is_decided_in_this_method": false, "net_moment_μB_per_formula_unit": 0.0, "site_moments_μB": {"Ti": [0.21, -0.21]}, "with_spin_orbit": {"sizes_of_spin_moments_μB": {"Ti": 0.23}}, "without_it_on_the_same_k_points": {"sizes_of_spin_moments_μB": {"Ti": 0.2}}, "list_of_orders": [{"order": "the ground state's order (spins opposed in all of the Ti–Ti pairs at 5.22 Å and none at 7.61 Å)", "energy_meV_per_magnetic_atom": -1.0}, {"order": "spins opposed in half of the Ti–Ti pairs at 5.22 Å and none at 7.61 Å", "energy_meV_per_magnetic_atom": -0.5}, {"order": "parallel spins (0.1 μB on Ti)", "energy_meV_per_magnetic_atom": 0}, {"order": "spins opposed in half of the Ti–Ti pairs at 5.22 Å and all at 7.61 Å", "energy_meV_per_magnetic_atom": 0.5}]}, "structure": {"cell": {"a": 3.95, "b": 14.691, "c": 10.45}, "sites": [["Cu", "4c", 0, 0.4661, 0.25], ["In", "4c", 0, 0.7582, 0.25], ["Ti", "4a", 0, 0, 0], ["Te", "4c", 0, 0.0763, 0.25], ["Te", "8f", 0, 0.3673, 0.0498]], "relaxed_in": "r²SCAN+rVV10", "starting_structure": "a calculated one from the Open Quantum Materials Database"}, "ground_state": {"method": "r²SCAN+rVV10", "program": "dft", "energy_above_hull_meV_per_atom": 83}, "notes_on_the_results": {"notes": ["By their coarse meshes of k-points, the list's energies can be several meV off.", "The magnetic order is undecided, since the lowest states are too close to rank with confidence. The values are for one of them. Spins are parallel out to 3.95 Å, and opposed in all of the Ti–Ti pairs at 5.23 Å and in all at 6.55 Å. The spins form alternating (001) layers, 5.2 Å apart. Only some starts reach its moments, and DFT often gives such a metal moments that the real one lacks, so this one's may not be real.", "This is the lowest state found from ten collinear starts. The list's distances and energies, per Ti, are from rougher runs with fewer k-points, on the structure relaxed from parallel spins. With the two compared states relaxed and with the full k-points, this state lies 2.1 meV per Ti below parallel spins. The list leaves out further states, from +1.2 up."]}}